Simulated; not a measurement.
{"formula": "NaSi", "space_group": "C2/c", "property": "point defect", "of": {"defect": "Si vacancy", "site": ["Si", "8f", 0.0644, 0.1973, 0.6912]}, "method": {"name": "HSE06 supercell at one k-point, with the atoms held where r²SCAN left them after a search in PBEsol, and corrected for its size", "program": "VASP 6.6.1, with our DFT code for the band gap and the permittivities, and pydefect 0.10.1 for the correction"}, "notes": ["Each charge's spin was chosen at a k-point that splits degenerate levels, and in PBEsol unless another came close there, so a higher one may be the true one.", "The remaining notes are on the crystal's structure and ground state.", "The gap in r²SCAN is typically 20 to 30% too narrow, by our tests."], "caution": "Some of these results are doubtful; see the notes after them.", "structure": {"cell": {"a": 12.096, "b": 6.43, "c": 11.062, "beta": 118.26}, "sites": [["Na", "8f", 0.1348, 0.0907, 0.4563], ["Na", "8f", 0.1455, 0.3358, 0.1439], ["Si", "8f", 0.0644, 0.1973, 0.6912], ["Si", "8f", 0.0951, 0.4557, 0.8583]], "relaxed_in": "r²SCAN", "starting_structure": "a measured one from the Crystallography Open Database"}, "values": {"host_band_gap_eV": 1.68, "stable_charges": [2, 1, 0, -1], "transition_levels": [{"charges": "+2/+1", "above_valence_band_eV": 0.23, "below_conduction_band_eV": 1.45}, {"charges": "+1/0", "above_valence_band_eV": 0.66, "below_conduction_band_eV": 1.02}, {"charges": "0/-1", "above_valence_band_eV": 1.43, "below_conduction_band_eV": 0.25}]}, "ground_state": {"method": "r²SCAN", "program": "our DFT code", "energy_above_hull_meV_per_atom": 0, "magnetic_order": "none"}, "notes_on_the_results": {"notes": ["Charges from +2 to −2 were calculated, in a supercell of 48 atoms whose images lie 11.1 Å apart. There, at one mean-value k-point, away from Γ, VASP relaxed 15 defect structures with PBEsol, and then, with r²SCAN, the best at each charge that the defect held. A relaxation stops, often at its first step in the second functional, once it is predicted to gain under 4 meV more in the first or 8 meV in the second, and that gain is counted. One that runs out of steps may have up to 50 meV left. The size correction (after Kumagai and Oba) uses a static permittivity of 12.3 to 16.2 by axis. Of two sites it is on the one that is lowest at a charge of 0, by 0.01 eV in PBEsol. Its other charges were started only there, and on another site its levels may differ.", "VASP then ran HSE06 on five of the defect's structures and on the perfect cell, with the atoms held. Those are the states that were stable in r²SCAN or might become so, and the hybrid hasn't tested any other charge. The valence-band top is the perfect cell's highest level, moved by r²SCAN's step from its k-point to the true top, and the gap of 1.7 eV is HSE06's by our DFT code.", "As the Fermi level rises through the gap, the defect's charge goes from +2 to +1, then 0, then −1. (+2/+1) lies 0.23 eV above the valence-band top and 1.45 eV below the conduction-band bottom. (+1/0) lies 0.66 eV above the valence-band top and 1.02 eV below the conduction-band bottom. (0/−1) lies 1.43 eV above the valence-band top and 0.25 eV below the conduction-band bottom.", "Counting from the valence-band top, the study from r²SCAN's energies, in the same gap, has (+2/+1) at 0.17 eV; (+1/0) at 0.62 eV; (0/−1) at 1.46 eV.", "At a charge of 0, with two unpaired electrons and 69% of the atoms' spin on three Si, its 3 nearest Si (at first 2.38 to 2.46 Å away) move by up to 0.2 Å outwards and 0.4 Å inwards, and its nearest Na (at first 2.86 Å away) moves about 0.35 Å inwards. At a charge of −1, with one unpaired electron and 60% of the atoms' spin on two Si, its 3 nearest Si (at first 2.38 to 2.46 Å away) move by up to 0.2 Å outwards and 0.6 Å inwards, and its nearest Na (at first 2.86 Å away) moves about 0.5 Å inwards. At a charge of +1, with one unpaired electron and 66% of the atoms' spin on two Si, its 3 nearest Si (at first 2.38 to 2.46 Å away) move by up to 0.2 Å outwards and 0.3 Å inwards, and its nearest Na (at first 2.86 Å away) moves about 0.3 Å inwards. At a charge of +2, its 3 nearest Si (at first 2.38 to 2.46 Å away) move by up to 0.2 Å outwards and 0.1 Å inwards, and its nearest Na (at first 2.86 Å away) moves about 0.1 Å inwards.", "That near the valence-band top, and at so high a charge, (+2/+1) may not lie in the gap at all, given the error of the correction for the cell's size."], "on_the_method": {"known_error": "This sort of defect wasn't checked systematically, but donors' levels deeper than 0.1 eV were 0.3 eV from measured ones on average, and anion vacancies' 0.5 eV."}}, "run_times": {"this_property": ["Our DFT code, r²SCAN single point (16 atoms, 24 k-points): 5 s on 4 vCPUs (AMD EPYC).", "Our DFT code, HSE06 single point with band energies (16 atoms, 60 k-points, bands at 4 k-points): 2.6 min on 32 vCPUs (Intel Xeon).", "Our DFT code, r²SCAN single point with band energies (16 atoms, 60 k-points, bands at 4 k-points): 8 s on 4 vCPUs (AMD EPYC 9R45).", "Our DFT code, r²SCAN DFPT Γ-point phonons, permittivity and Born charges with their ground state (16 atoms, 48 k-points, further k-points of its own for the field's response): 78 s on 16 vCPUs (AMD EPYC).", "pydefect, finite-size charge corrections, 20 runs: 2 to 3 s each on 4 vCPUs (AMD EPYC), summing to 53 s.", "Its runs, timed or not, include those on the perfect crystal, and the semilocal search for the defect's structures."]}}